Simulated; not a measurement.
{"formula": "C16H15NO3", "space_group": "P-1", "property": "Bader charges", "method": {"name": "r²SCAN+rVV10, with Bader's analysis of the density", "program": "our DFT code", "known_error": "In our tests on over 100 crystals, our DFT code's and VASP's mean charges of an element differed by 0.01 e in the median, and by about 0.3 e at most, in perchlorates, where our DFT code's match a calculation with all the electrons."}, "notes": ["Sites are numbered by element in the order of the structure's list, and are given only where an element's atoms differ by 0.05 e or more.", "A Bader charge is not an oxidation state: in a salt it's usually smaller, and in an alloy it also counts how the atoms share the space.", "Our own script averages the atoms' charges, and gives any maximum of the density on a bond between two like atoms of a non-metal or metalloid to those atoms.", "The remaining notes are on the crystal's structure and ground state.", "In a crystal of molecules, the gap in r²SCAN+rVV10 was typically 35 to 45% narrower than by G₀W₀ in our tests."], "caution": "The crystal's structure or ground state is in some doubt; see the notes after the results.", "structure": {"cell": {"a": 8.843, "b": 8.097, "c": 10.167, "alpha": 81.59, "beta": 71.39, "gamma": 69.97}, "sites": [["C", "2i", 0.005, 0.3487, 0.2607], ["C", "2i", 0.0651, 0.1732, 0.2248], ["C", "2i", 0.1157, 0.4338, 0.2636], ["C", "2i", 0.1307, 0.1215, 0.5709], ["C", "2i", 0.179, 0.7675, 0.0184], ["C", "2i", 0.2365, 0.0829, 0.1931], ["C", "2i", 0.2889, 0.3446, 0.2293], ["C", "2i", 0.2759, 0.2013, 0.6989], ["C", "2i", 0.2797, 0.2419, 0.8265], ["C", "2i", 0.348, 0.1678, 0.1946], ["C", "2i", 0.4076, 0.6723, 0.8218], ["C", "2i", 0.3983, 0.3142, 0.8325], ["C", "2i", 0.4079, 0.4317, 0.2332], ["C", "2i", 0.4005, 0.2223, 0.5782], ["C", "2i", 0.4781, 0.7094, 0.4146], ["C", "2i", 0.4814, 0.6561, 0.2891], ["H", "2i", -0.0231, 0.1092, 0.2219], ["H", "2i", 0.0097, 0.1003, 0.5934], ["H", "2i", 0.07, 0.5695, 0.2925], ["H", "2i", 0.105, 0.6994, -0.0063], ["H", "2i", 0.1288, 0.5818, 0.7136], ["H", "2i", 0.1484, 0.9025, 0.9757], ["H", "2i", 0.131, 0.2394, 0.5032], ["H", "2i", 0.1583, 0.7633, 0.1297], ["H", "2i", 0.1869, 0.2193, 0.9209], ["H", "2i", 0.2317, 0.0078, 0.5202], ["H", "2i", 0.2849, -0.0543, 0.1673], ["H", "2i", 0.3834, 0.6913, 0.5089], ["H", "2i", 0.4, 0.3451, 0.932], ["H", "2i", 0.4047, 0.1862, 0.4784], ["H", "2i", 0.4812, 0.0945, 0.1698], ["O", "2i", 0.1468, 0.1448, 0.7018], ["O", "2i", 0.3198, 0.7458, 0.7472], ["O", "2i", 0.3557, 0.6759, 0.9601], ["N", "2i", 0.3607, 0.5793, 0.2899]], "relaxed_in": "r²SCAN+rVV10", "starting_structure": "a measured one from the Crystallography Open Database"}, "values": {"mean_charges_e": {"C": 0.24, "H": 0.07, "O": -1.17, "N": -1.26}, "charges_of_unlike_sites_e": {"C1": -0.03, "C2": -0.06, "C3": -0.04, "C4": 0.44, "C5": 0.41, "C6": -0.04, "C7": -0.03, "C8": 0.51, "C9": -0.03, "C10": -0.05, "C11": 1.66, "C12": -0.05, "C13": 0.75, "C14": -0.03, "C15": -0.02, "C16": 0.38, "H1": 0.09, "H2": 0.05, "H3": 0.09, "H4": 0.06, "H5": 0.08, "H6": 0.05, "H7": 0.05, "H8": 0.08, "H9": 0.06, "H10": 0.05, "H11": 0.06, "H12": 0.1, "H13": 0.07, "H14": 0.07, "H15": 0.06, "O1": -1.16, "O2": -1.21, "O3": -1.15}, "mean_basin_volumes_Å3": {"C": 10.1, "H": 6.3, "O": 14.6, "N": 16.5}}, "ground_state": {"method": "r²SCAN+rVV10", "program": "our DFT code", "energy_above_hull_meV_per_atom": 226, "magnetic_order": "none"}, "notes_on_the_results": {"notes": ["The basins leave out 2% of the cell, where the density is under 0.001 electrons per bohr³.", "The remaining notes are on the crystal's structure and ground state.", "The crystal's relaxation moved far from the starting structure.", "Its volume ends 11% smaller and its cell's b ends 11% shorter than in the measured structure from which it began. The calculation leaves out thermal and zero-point expansion."]}, "run_times": {"this_property": ["Our DFT code, r²SCAN+rVV10 single point with Bader charges (70 atoms, 75 k-points): 1.9 min on 16 vCPUs (Intel Xeon)."]}}